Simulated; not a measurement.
{"formula": "Sr2NiZn3Ge4", "space_group": "P-4m2", "property": "plasma frequency and Fermi velocity", "method": {"name": "r²SCAN", "program": "The DFT code and BoltzTraP2 26.3.1", "known_error": "In our tests on 28 metals, its plasma frequencies missed the measured ones by 13% in the median and were mostly too high, most of all in the magnets Fe and FeSn, at 1.7 and 2.6 times the measured."}, "notes": ["BoltzTraP2 interpolated the bands from 1672 irreducible k-points. The sums over the Fermi surface are at 300 K, without spin–orbit coupling. The plasma frequency is Drude's, unscreened. All electrons are taken to have one mean free path λ, which isn't calculated. Correlations that make electrons heavier are left out."], "values": {"plasma_frequency_eV": 4.75, "rms_fermi_velocity_1e5_m_per_s": 6.58, "resistivity_times_mean_free_path_1e-16_ohm_m2": 15.7, "lowest_plasma_frequency_eV": 3.0, "highest_plasma_frequency_eV": 5.41, "resistivity_times_mean_free_path_along_best_axis_1e-16_ohm_m2": 12.2, "resistivity_times_mean_free_path_along_worst_axis_1e-16_ohm_m2": 37.3}, "structure": {"cell": {"a": 4.324, "c": 10.405}, "sites": [["Sr", "2g", 0, 0.5, 0.2431], ["Ni", "1a", 0, 0, 0], ["Zn", "1b", 0.5, 0.5, 0], ["Zn", "2g", 0, 0.5, 0.6375], ["Ge", "1c", 0.5, 0.5, 0.5], ["Ge", "1d", 0, 0, 0.5], ["Ge", "2g", 0, 0.5, 0.8798]], "relaxed_in": "r²SCAN", "starting_structure": "a calculated one from the Alexandria database"}, "ground_state": {"method": "r²SCAN", "program": "dft", "energy_above_hull_meV_per_atom": 57, "magnetic_order": "none"}, "notes_on_the_results": {"notes": ["The plasma frequency is 5.41 eV in the ab plane and 3.00 along c, with a root mean square of 4.75. On their own k-mesh, these sums have 0.39 states per eV and atom at the Fermi level.", "The resistivity times λ is 12.2 × 10⁻¹⁶ Ω m² in the ab plane and 37.3 along c, with a harmonic mean of 15.7."]}, "run_times": {"this_property": ["r²SCAN single point with band energies (10 atoms, 256 k-points, bands at 50 k-points): 27 s on 4 vCPUs (AMD EPYC).", "r²SCAN single point with band energies, 8 runs (10 atoms, 256 k-points): from 16 s (bands at 115 k-points) to 64 s (bands at 1,672 k-points) on 16 vCPUs (AMD EPYC), summing to 4.2 min.", "BoltzTraP2, band interpolation and Boltzmann transport, 5 runs (10 atoms, 6 bands): from 5 s (50 irreducible k-points) to 28 s (1,672 irreducible k-points) on 4 vCPUs (AMD EPYC), summing to 55 s.", "Together these used 73 vCPU-minutes."]}}